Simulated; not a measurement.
{"material": "amorphous SiO₂/largely crystalline HfO₂ with an oxide layer of 75% Zr and 25% Ge", "family": "dipole layers between amorphous silica and largely crystalline hafnia", "design": {"dopant": "Zr", "codopant": "Ge", "share": 25}, "added_cations_1e14_per_cm2": {"Ge": 1.81, "Zr": 5.44}, "method": "Learned potentials made this structure. NEP89 quenched the two films, and PET-MAD relaxed them, and then, with every mass set to 25 u, melted the middle of the stack at 5000 K, held it at 3200 K for 4.5 ps, cooled it to 1400 K in 9 ps and then to 100 K, and relaxed it. r²SCAN at 500 eV (PAW, Γ point, dipole correction) then relaxed it for up to 12 steps, towards 0.12 eV/Å. Atoms tagged 0 stayed where the potentials put them, and those tagged 2 moved as one body. The undoped stacks' and crystalline oxides' values were calculated beforehand in the DFT code, with the same PAW files. A threshold shift is the vacuum step of a blank, which is the same stack with a layer of HfO₂, less this stack's.", "check_against_measurements": "This method missed its check: for six elements, differences between mean shifts were 0.32 V off, where 0.25 was allowed and predicting no change gives 0.44. That supports a large change's direction, and not its size. The other quantities are unchecked. No measured shift was compared for Ge. No measured shift was compared for Zr.", "limits": "There is no silicon channel, gate metal or fixed charge, and the layer was put at the interface by hand. The potentials have no explicit long-range electrostatics. PET-MAD's energies favour large dipoles more than r²SCAN's do, so it probably exaggerates differences between layers. The slab's free faces can set its gap. The melt's height is fixed by an assumed volume for each oxide, which the added thickness mostly repeats.", "note": "This is one small glass. Its step scatters from glass to glass by 0.6 to 1.2 V, depending on the layer, so only the mean of many is a prediction. A state's shares are as the DFT code divides it among the atoms, and another division would give other shares.", "zero_of_the_shifts": "The blank only adds HfO₂ to HfO₂, which should shift nothing, yet its vacuum step lies 0.26 ± 0.05 V from that of the stack with no layer, for an unknown cause. So the zero of these shifts is unsure by about that much, and those from the blank were mostly more negative than the measured ones. This layer's mean shift is negative from the blank and positive from the stack with no layer, so the calculation doesn't show which way it moves a threshold.", "threshold_shift_of_all_cells_V": {"mean": -0.097, "standard_error": 0.07, "cells": 127, "mean_from_the_stack_with_no_layer": 0.168}, "r2SCAN": {"vacuum_step_hafnia_less_silica_eV": -1.704, "slab_gap_eV": 3.925, "highest_filled_state_shares": {"Si": 0.0, "O": 0.95, "Hf": 0.05, "Zr": 0.0, "Ge": 0.0}, "lowest_empty_state_shares": {"Si": 0.0, "O": 0.36, "Hf": 0.24, "Zr": 0.3, "Ge": 0.1}, "threshold_shift_V": 0.312, "largest_force_left_eV_per_angstrom": 0.113, "dopants": {"Ge": {"effective_coordination_number": 3.98, "oxygen_bond_angstrom": 1.762, "share_of_its_oxygens_on_Si": 0.25, "share_of_its_oxygens_on_Hf": 0.62}, "Zr": {"effective_coordination_number": 5.01, "oxygen_bond_angstrom": 2.087, "share_of_its_oxygens_on_Si": 0.28, "share_of_its_oxygens_on_Hf": 0.64}}, "Si_O_Si_bridges": 44, "oxygens_on_one_Si": 9, "O_O_bonds": 0}, "structure_from_the_learned_potentials": {"cell_angstrom": [10.5, 10.5, 29.0], "elements": "Si O O O O O O O O O Si Si O Si O O O O O Si O O Si Si Si O O Si O O O O O Si Si Si Si O O O Si O Si O O Si O Si O O O O O O O Si Si O O Si O Si Si O O Si O O O O O Si Hf Hf O Hf Hf O O O Hf O Hf O O O O O O O O O O O Hf Hf O O O O O O O O O O O Hf O O O Hf O Hf Hf O Hf O O Hf O Hf Hf O O Hf O O Hf O O Hf Hf O Hf O O O Hf O Hf O O Hf Zr Zr O O Zr O O Ge O Ge O O O O Zr O O Zr O Zr O O O O", "tags": "010010000000111110100001100110100011110101010110101010110010011000011110111212122212222222211122112221121221121212111212122211122111212111121221111111111111111111111111", "positions_angstrom": [[1.001, 0.464, 6.17], [0.615, 9.412, 10.021], [0.733, 9.462, 5.543], [10.414, 1.648, 5.828], [1.529, 0.054, 12.134], [9.079, 9.995, 8.507], [3.467, 5.588, 7.382], [7.79, 6.24, 5.182], [2.524, 7.428, 5.557], [0.857, 7.606, 7.495], [3.625, 1.691, 6.634], [9.263, 5.832, 5.765], [7.059, 10.171, 13.274], [2.208, 1.442, 12.579], [9.251, 1.078, 16.789], [9.728, 3.892, 11.128], [8.985, 7.186, 14.357], [1.061, 4.887, 7.731], [1.6, 1.719, 14.032], [0.24, 6.236, 8.125], [2.949, 3.075, 7.12], [9.174, 3.035, 7.861], [0.988, 7.881, 5.892], [9.169, 5.359, 10.53], [2.84, 4.086, 11.229], [4.939, 6.402, 5.234], [7.831, 2.153, 5.804], [9.285, 2.302, 10.93], [10.378, 6.147, 9.718], [4.55, 7.909, 7.314], [4.903, 1.621, 10.198], [6.599, 3.22, 7.861], [0.977, 0.293, 7.776], [2.572, 4.368, 7.994], [7.528, 1.255, 13.194], [10.497, 0.067, 9.067], [2.609, 7.033, 12.334], [7.582, 9.066, 10.37], [10.41, 6.859, 5.172], [3.463, 7.435, 11.01], [3.802, 6.824, 6.349], [7.908, 2.338, 10.058], [9.294, 2.764, 6.238], [8.014, 4.863, 9.486], [5.089, 1.95, 5.966], [4.795, 8.203, 10.607], [2.768, 4.235, 9.606], [7.906, 3.385, 8.839], [1.942, 2.766, 11.653], [3.947, 0.714, 7.867], [3.842, 1.22, 12.601], [9.305, 6.053, 7.389], [10.318, 1.393, 10.038], [6.349, 5.993, 7.344], [1.319, 6.478, 14.364], [4.902, 2.144, 11.724], [7.565, 9.588, 8.838], [6.233, 4.165, 5.407], [1.251, 7.891, 12.132], [6.339, 5.727, 5.737], [6.504, 0.295, 8.612], [4.954, 0.436, 9.101], [0.627, 9.291, 11.639], [2.498, 0.951, 5.722], [7.126, 8.416, 7.819], [6.422, 2.822, 6.274], [9.533, 4.225, 5.512], [8.527, 6.413, 11.592], [5.634, 7.21, 9.635], [4.359, 3.671, 11.668], [4.47, 9.575, 9.824], [5.906, 7.376, 8.049], [2.101, 8.315, 19.695], [8.706, 8.159, 19.728], [3.661, 9.524, 20.249], [8.912, 6.996, 23.399], [2.008, 2.832, 19.678], [1.908, 8.25, 21.815], [3.401, 4.297, 20.128], [1.911, 0.276, 22.01], [3.661, 9.662, 22.299], [5.41, 8.25, 21.817], [8.952, 2.917, 15.96], [0.164, 5.846, 23.823], [3.66, 3.04, 23.77], [8.911, 5.524, 22.013], [0.161, 8.286, 23.772], [5.409, 3.0, 21.814], [7.157, 3.038, 23.769], [7.16, 8.289, 23.774], [3.662, 0.599, 23.823], [1.483, 6.528, 19.07], [5.524, 1.444, 16.714], [8.891, 1.561, 12.318], [3.661, 4.411, 22.298], [0.161, 9.661, 22.301], [7.448, 4.196, 20.021], [2.211, 9.408, 17.97], [0.161, 3.038, 23.768], [7.16, 0.599, 23.828], [1.911, 3.001, 21.814], [6.772, 7.062, 19.265], [10.256, 6.221, 16.552], [3.662, 5.849, 23.826], [2.994, 6.678, 16.753], [8.91, 8.251, 21.817], [5.413, 0.275, 22.009], [7.235, 5.683, 14.905], [5.406, 9.773, 18.123], [5.41, 5.525, 22.01], [0.173, 4.078, 20.128], [7.16, 9.661, 22.303], [3.915, 7.149, 19.449], [1.912, 6.996, 23.397], [8.942, 2.726, 19.715], [8.79, 9.285, 18.019], [7.315, 5.298, 18.359], [8.91, 0.274, 22.014], [9.131, 3.833, 17.973], [5.411, 1.746, 23.397], [0.254, 1.55, 19.209], [8.911, 1.747, 23.398], [5.41, 6.996, 23.399], [7.159, 5.85, 23.823], [3.876, 9.428, 15.557], [5.407, 8.501, 19.733], [7.527, 6.645, 16.634], [0.161, 0.599, 23.824], [1.912, 1.748, 23.397], [9.034, 4.652, 14.532], [0.148, 9.142, 19.888], [7.087, 0.294, 17.44], [7.159, 4.412, 22.298], [1.888, 4.087, 18.057], [0.162, 4.412, 22.298], [5.593, 4.633, 14.627], [9.126, 6.346, 19.005], [7.194, 9.423, 20.23], [0.182, 5.226, 18.276], [1.914, 5.526, 22.007], [3.716, 0.303, 17.411], [3.657, 8.29, 23.769], [8.91, 3.0, 21.815], [3.394, 5.504, 18.462], [7.922, 8.309, 12.129], [2.26, 7.977, 15.598], [2.419, 5.413, 12.079], [7.789, 1.942, 14.642], [8.79, 8.264, 16.134], [0.292, 8.924, 16.158], [3.424, 7.7, 13.657], [1.765, 2.395, 15.611], [9.627, 9.263, 12.251], [10.252, 5.948, 14.804], [3.339, 3.066, 15.834], [0.394, 3.419, 15.82], [5.579, 8.524, 11.997], [6.308, 2.07, 12.481], [5.24, 3.489, 16.176], [3.278, 1.563, 18.828], [5.21, 4.803, 17.778], [0.212, 10.484, 17.802], [6.447, 7.394, 14.1], [5.286, 8.916, 14.019], [7.278, 4.054, 16.467], [7.692, 1.437, 18.944], [7.281, 9.498, 15.853], [1.745, 0.978, 16.661]]}, "structure_after_r2SCAN": {"cell_angstrom": [10.5, 10.5, 29.0], "elements": "Si O O O O O O O O O Si Si O Si O O O O O Si O O Si Si Si O O Si O O O O O Si Si Si Si O O O Si O Si O O Si O Si O O O O O O O Si Si O O Si O Si Si O O Si O O O O O Si Hf Hf O Hf Hf O O O Hf O Hf O O O O O O O O O O O Hf Hf O O O O O O O O O O O Hf O O O Hf O Hf Hf O Hf O O Hf O Hf Hf O O Hf O O Hf O O Hf Hf O Hf O O O Hf O Hf O O Hf Zr Zr O O Zr O O Ge O Ge O O O O Zr O O Zr O Zr O O O O", "tags": "010010000000111110100001100110100011110101010110101010110010011000011110111212122212222222211122112221121221121212111212122211122111212111121221111111111111111111111111", "positions_angstrom": [[1.001, 0.464, 6.17], [0.674, 9.407, 10.033], [0.733, 9.462, 5.543], [10.414, 1.648, 5.828], [1.537, 0.091, 12.191], [9.079, 9.995, 8.507], [3.467, 5.588, 7.382], [7.79, 6.24, 5.182], [2.524, 7.428, 5.557], [0.857, 7.606, 7.495], [3.625, 1.691, 6.634], [9.263, 5.832, 5.765], [7.106, 10.192, 13.216], [2.279, 1.449, 12.596], [9.996, 1.0, 16.418], [9.798, 3.848, 11.079], [9.632, 7.032, 14.084], [1.061, 4.887, 7.731], [1.755, 1.846, 14.071], [0.24, 6.236, 8.125], [2.949, 3.075, 7.12], [9.174, 3.035, 7.861], [0.988, 7.881, 5.892], [9.218, 5.303, 10.515], [2.9, 4.033, 11.181], [4.939, 6.402, 5.234], [7.831, 2.153, 5.804], [9.321, 2.277, 10.893], [10.384, 6.154, 9.72], [4.55, 7.909, 7.314], [4.949, 1.554, 10.231], [6.599, 3.22, 7.861], [0.977, 0.293, 7.776], [2.572, 4.368, 7.994], [7.6, 1.25, 13.185], [10.511, 0.03, 9.065], [2.673, 6.952, 12.458], [7.645, 9.025, 10.337], [10.41, 6.859, 5.172], [3.52, 7.377, 11.092], [3.802, 6.824, 6.349], [7.923, 2.329, 10.059], [9.294, 2.764, 6.238], [8.029, 4.854, 9.497], [5.089, 1.95, 5.966], [4.811, 8.139, 10.597], [2.823, 4.172, 9.571], [7.906, 3.385, 8.839], [2.006, 2.715, 11.605], [3.947, 0.714, 7.867], [3.902, 1.194, 12.615], [9.305, 6.053, 7.389], [10.339, 1.36, 10.022], [6.349, 5.993, 7.344], [1.956, 6.414, 14.066], [4.954, 2.114, 11.74], [7.565, 9.588, 8.838], [6.233, 4.165, 5.407], [1.388, 7.938, 12.191], [6.339, 5.727, 5.737], [6.504, 0.295, 8.612], [4.95, 0.398, 9.101], [0.718, 9.293, 11.657], [2.498, 0.951, 5.722], [7.126, 8.416, 7.819], [6.422, 2.822, 6.274], [9.533, 4.225, 5.512], [8.593, 6.28, 11.656], [5.637, 7.15, 9.618], [4.417, 3.639, 11.648], [4.483, 9.518, 9.809], [5.906, 7.376, 8.049], [2.797, 8.003, 19.377], [9.448, 7.909, 19.399], [4.368, 9.238, 19.893], [9.639, 6.725, 23.076], [2.709, 2.605, 19.409], [2.636, 7.98, 21.492], [4.131, 4.05, 19.826], [2.639, 0.005, 21.686], [4.388, 9.392, 21.975], [6.138, 7.98, 21.494], [9.621, 2.826, 15.675], [0.891, 5.576, 23.5], [4.388, 2.769, 23.447], [9.638, 5.253, 21.69], [0.888, 8.015, 23.448], [6.137, 2.729, 21.49], [7.884, 2.768, 23.446], [7.888, 8.018, 23.451], [4.39, 0.328, 23.5], [2.189, 6.228, 18.719], [6.04, 1.235, 16.558], [8.949, 1.576, 12.315], [4.388, 4.14, 21.975], [0.888, 9.39, 21.978], [8.16, 3.994, 19.707], [2.81, 9.136, 17.649], [0.889, 2.767, 23.445], [7.887, 0.328, 23.505], [2.639, 2.73, 21.49], [7.51, 6.817, 18.948], [11.026, 6.182, 16.219], [4.389, 5.578, 23.503], [3.671, 6.449, 16.491], [9.637, 7.98, 21.494], [6.14, 0.004, 21.686], [7.897, 5.636, 14.523], [6.154, 9.515, 17.836], [6.137, 5.254, 21.687], [0.88, 3.858, 19.769], [7.888, 9.39, 21.98], [4.64, 6.867, 19.132], [2.64, 6.725, 23.074], [9.64, 2.53, 19.409], [9.52, 9.123, 17.748], [8.036, 5.09, 18.019], [9.637, 0.004, 21.691], [9.768, 3.632, 17.65], [6.139, 1.475, 23.074], [0.919, 1.335, 18.945], [9.638, 1.476, 23.075], [6.138, 6.725, 23.076], [7.887, 5.579, 23.5], [4.412, 9.33, 15.488], [6.138, 8.221, 19.426], [8.198, 6.52, 16.294], [0.889, 0.328, 23.501], [2.639, 1.477, 23.074], [9.738, 4.484, 14.219], [0.87, 8.865, 19.638], [7.707, 0.15, 17.126], [7.887, 4.141, 21.975], [2.687, 3.78, 17.739], [0.889, 4.141, 21.975], [6.3, 4.552, 14.254], [9.875, 6.116, 18.589], [7.922, 9.152, 19.923], [0.936, 4.936, 17.826], [2.641, 5.255, 21.684], [4.416, 0.078, 17.313], [4.384, 8.019, 23.446], [9.637, 2.729, 21.492], [4.17, 5.217, 18.128], [8.059, 8.228, 12.053], [2.83, 7.882, 15.566], [2.443, 5.358, 11.964], [7.917, 1.916, 14.661], [9.483, 8.14, 15.852], [0.928, 8.881, 15.845], [3.759, 7.739, 13.597], [2.434, 2.452, 15.579], [9.709, 9.253, 12.246], [10.892, 5.815, 14.496], [4.054, 3.034, 15.42], [1.07, 3.545, 15.869], [5.731, 8.451, 11.906], [6.347, 2.083, 12.55], [6.031, 3.251, 15.697], [3.966, 1.251, 18.781], [5.933, 4.52, 17.396], [0.876, 10.356, 17.504], [6.999, 7.396, 13.884], [5.591, 8.802, 13.881], [7.997, 3.99, 16.121], [8.416, 1.239, 18.611], [8.07, 9.436, 15.573], [2.489, 0.964, 16.54]]}, "run_times": ["melt and quench of 2 cells with the learned potential PET-MAD, 64 runs (168 atoms): 2,061 to 4,903 s each on 4 vCPUs (AMD EPYC, Intel Xeon).", "r²SCAN relaxation, 128 runs (168 atoms): 101 to 600 s each on 16 vCPUs (AMD EPYC, Intel Xeon).", "HSE06 single point, 4 runs (168 atoms): 434 to 776 s each on 16 vCPUs (AMD EPYC, Intel Xeon)."]}